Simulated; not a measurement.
{"formula": "Y4MgZn", "space_group": "P4/mmm", "property": "plasma frequency and Fermi velocity", "method": {"name": "r²SCAN", "program": "The DFT code and BoltzTraP2 26.3.1", "known_error": "In our tests on 28 metals, its plasma frequencies missed the measured ones by 13% in the median and were mostly too high, most of all in the magnets Fe and FeSn, at 1.7 and 2.6 times the measured."}, "notes": ["BoltzTraP2 interpolated the bands from 1053 irreducible k-points. The sums over the Fermi surface are at 300 K, without spin–orbit coupling. The plasma frequency is Drude's, unscreened. All electrons are taken to have one mean free path λ, which isn't calculated. Correlations that make electrons heavier are left out.", "These are the figures of the magnetic order that is given, and can change much with that order.", "The remaining notes are on the crystal's structure and ground state.", "r²SCAN can give a metal moments that are too large, or that the real one lacks, and can choose the wrong order."], "caution": "The crystal's structure or ground state is in some doubt; see the notes after the results.", "structure": {"cell": {"a": 3.63, "c": 12.786}, "sites": [["Y", "2g", 0, 0, 0.3624], ["Y", "2h", 0.5, 0.5, 0.1665], ["Mg", "1a", 0, 0, 0], ["Zn", "1d", 0.5, 0.5, 0.5]], "relaxed_in": "r²SCAN", "starting_structure": "a calculated one from the Alexandria database"}, "values": {"plasma_frequency_eV": 2.29, "rms_fermi_velocity_1e5_m_per_s": 2.5, "resistivity_times_mean_free_path_1e-16_ohm_m2": 25.9, "lowest_plasma_frequency_eV": 1.33, "highest_plasma_frequency_eV": 2.64, "resistivity_times_mean_free_path_along_best_axis_1e-16_ohm_m2": 19.7, "resistivity_times_mean_free_path_along_worst_axis_1e-16_ohm_m2": 67.8}, "ground_state": {"method": "r²SCAN", "program": "dft", "energy_above_hull_meV_per_atom": 29, "magnetic_order": "antiferromagnetic", "kind_of_order_is_decided_in_this_method": false}, "notes_on_the_results": {"notes": ["The plasma frequency is 2.64 eV in the ab plane and 1.33 along c, with a root mean square of 2.29. On their own k-mesh, these sums have 0.90 states per eV and atom at the Fermi level.", "The resistivity times λ is 19.7 × 10⁻¹⁶ Ω m² in the ab plane and 67.8 along c, with a harmonic mean of 25.9.", "The remaining notes are on the crystal's structure and ground state.", "The magnetic order is undecided, since the lowest states are too close to rank with confidence."]}, "run_times": {"this_property": ["r²SCAN single point with band energies, 10 runs (12 atoms, 256 k-points, spin-polarised): from 19 s (bands at 84 k-points) to 74 s (bands at 527 k-points) on 16 vCPUs, summing to 6.4 min.", "BoltzTraP2, band interpolation and Boltzmann transport, 5 runs (12 atoms): from 4 s (24 bands, 198 irreducible k-points) to 17 s (24 bands, 1,053 irreducible k-points) on 4 vCPUs (AMD EPYC), summing to 38 s.", "Together these used 1.7 vCPU-hours."]}}